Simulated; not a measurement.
{"formula": "Cu3SnP7", "space_group": "P2_1/m", "property": "refractive index and optical absorption", "method": {"name": "r²SCAN by independent particles, moved to HSE06's gap, without excitons, local fields, phonons or spin–orbit coupling", "program": "dft", "known_error": "In our tests on 54 crystals with direct gaps over 1.2 eV, it missed the refractive index measured below the gap by 3% on average, while Abbe numbers were about a quarter too high, and absorption near the edge was often only half the measured."}, "notes": ["The onsets share the error of HSE06's gap. In our tests on 80 compounds of Cu or Ag, HSE06 missed the measured gap by 0.35 eV on average, and was usually too narrow.", "Coordinates of k are in the reciprocal axes of the conventional cell."], "structure": {"cell": {"a": 6.202, "b": 10.752, "c": 6.148, "beta": 108.74}, "sites": [["Cu", "2e", 0.1811, 0.25, 0.3898], ["Cu", "4f", 0.1888, 0.0935, 0.8153], ["Sn", "2e", 0.5269, 0.25, 0.7888], ["P", "2e", 0.7982, 0.25, 0.2239], ["P", "4f", 0.1961, 0.5882, 0.299], ["P", "4f", 0.3, 0.0942, 0.2075], ["P", "4f", 0.3277, 0.5744, 0.6739]], "relaxed_in": "r²SCAN", "starting_structure": "a guess, made by putting other elements into another crystal's structure, and relaxing or resizing it with learned potentials"}, "values": {"refractive_index_at_long_wavelengths": 3.87, "electronic_permittivity": 15.0, "refractive_index_at_589_nm": 5.04, "refractive_index_at_589_nm_by_polarisation": {"nearly perpendicular to the ab plane": 4.68, "at 8° from a": 4.86, "along b": 5.56}, "birefringence_at_long_wavelengths": 0.271, "birefringence_at_589_nm": 0.878, "abbe_number": null, "onset_of_direct_absorption_at_1_per_μm_eV": 1.56, "onset_above_band_gap_eV": 0.41, "onset_of_direct_absorption_at_10_per_μm_eV": 1.9, "direct_absorption_at_589_nm_per_μm": 31, "efficiency_of_an_ideal_solar_cell_0.5_μm_thick_by_direct_absorption_percent": 21.9}, "ground_state": {"method": "r²SCAN", "program": "dft", "energy_above_hull_meV_per_atom": 18, "magnetic_order": "none"}, "notes_on_the_results": {"notes": ["Every transition is moved up by 0.47 eV, which makes the least direct gap 1.23 eV, as in HSE06. The band gap in HSE06 is 1.15 eV, and without phonons nothing is absorbed between the two.", "The transition across r²SCAN's least direct gap, at a point near k = (0.39, 0, −0.52), is forbidden or nearly so: its Kane energy 2|p|²/m is under 0.01 eV. The first transition at that point whose mean Kane energy is 1 eV or more lies 1.08 eV higher.", "Direct absorption that is under 1 per μm, but can still matter in a thick piece, begins at the least direct gap of 1.23 eV.", "Some polarisation reaches 1 per μm at 1.51 eV, and at 1.69 eV all of them do, a spread of 0.17 eV. The first polarisation lies along b and the last along a, 90° apart.", "Up to 8 eV, the mean ε₂, smoothed by 0.1 eV, has a peak of 19 at 3.2 eV.", "Light of 589 nm lies above the direct gap, so the index there is the real part of a complex one, which we haven't tested and which can change fast with the wavelength. The mean index doesn't rise from 656 nm to 486, where it is 5.11 and 4.57, so it has no Abbe number.", "Sunlight (AM1.5G) offers 42.4 mA/cm² above the band gap of 1.15 eV, of which a film 500 nm thick on a mirror, with no reflection at its front, absorbs 28.1 by direct transitions. With only the radiative loss of a perfect absorber with that gap, a film's efficiency would be 21.9%.", "The remaining notes are on the crystal's structure and ground state.", "At its size, the gap in r²SCAN is typically 20 to 40% too narrow, by our tests, and can be under half the real one."]}, "run_times": {"this_property": ["HSE06 single point with band energies (22 atoms, 48 k-points, bands at 9 k-points): 47 s on 32 vCPUs (Intel Xeon).", "r²SCAN single point with independent-particle optics (22 atoms, 96 k-points, 48-point k-mesh for the optics, 184 bands, k·p interpolation between the k-points): 30 s on 16 vCPUs (AMD EPYC).", "r²SCAN single point with independent-particle optics (22 atoms, 96 k-points, 1 k-point for the optics, 30 empty bands): 14 s on 16 vCPUs (AMD EPYC).", "Together these used 37 vCPU-minutes."]}}